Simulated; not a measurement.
{"formula": "LiBeN", "space_group": "P2_1/c", "property": "point defect", "of": {"defect": "interstitial Li"}, "method": {"name": "HSE06 supercell at one k-point, with the atoms held where r²SCAN left them after a search in PBEsol, and corrected for its size", "program": "VASP 6.6.1, with our DFT code for the band gap and the permittivities, and pydefect 0.10.1 for the correction"}, "notes": ["Charges from +1 to −1 were calculated, in a supercell of 96 atoms whose images lie 9.8 Å apart. There, at one mean-value k-point, away from Γ, VASP relaxed six defect structures with PBEsol, and then, with r²SCAN, the best at each charge that the defect held. A relaxation stops, often at its first step in the second functional, once it is predicted to gain under 4 meV more in the first or 8 meV in the second, and that gain is counted. One that runs out of steps may have up to 50 meV left. The size correction (after Kumagai and Oba) uses a static permittivity of 7.2 to 10.4 by axis.", "Only its likeliest places were calculated, so a lower one may have been missed. Only the nearest neighbours are listed, so longer bonds may be left out.", "The remaining notes are on the crystal's structure and ground state.", "The gap in r²SCAN is typically 20 to 30% too narrow, by our tests."], "caution": "Some of these results are doubtful; see the notes after them.", "values": {"host_band_gap_eV": 3.9, "stable_charges": [1, 0], "further_charges_may_be_stable": true, "transition_levels": [{"charges": "+1/0", "above_valence_band_eV": null, "below_conduction_band_eV": null}]}, "structure": {"cell": {"a": 4.518, "b": 4.722, "c": 5.777, "beta": 125.09}, "sites": [["Li", "4e", 0.1763, 0.042, 0.4119], ["Be", "4e", 0.4189, 0.6073, 0.6071], ["N", "4e", 0.3482, 0.6958, 0.3001]], "relaxed_in": "r²SCAN", "starting_structure": "a measured one from the Crystallography Open Database"}, "ground_state": {"method": "r²SCAN", "program": "our DFT code", "energy_above_hull_meV_per_atom": 0, "magnetic_order": "none"}, "notes_on_the_results": {"notes": ["VASP then ran HSE06 on two of the defect's structures and on the perfect cell, with the atoms held. Those are the states that were stable in r²SCAN or might become so, and the hybrid hasn't tested any other charge. The valence-band top is the perfect cell's highest level, moved by r²SCAN's step from its k-point to the true top, and the gap of 3.9 eV is HSE06's by our DFT code.", "As the Fermi level rises through the gap, the defect's charge goes from +1 to 0. (+1/0) isn't settled: at a charge of 0, the search for a trapped electron found only one that has at most a quarter of its orbital on any one atom, and whose depth this method can't give. Such a carrier can still be a small polaron that one atom shares with its neighbours. By r²SCAN or r²SCAN+rVV10, with the self-interaction taken out, most that we examined had over two thirds of their orbital on seven atoms. It isn't known whether the defect can turn negative.", "Counting from the valence-band top, the study from r²SCAN's energies, in the same gap, has (+1/0) not settled.", "At a charge of +1, it has 3 Be at 2.01 to 2.38 Å, 4 N at 2.04 to 2.40 Å and 4 Li at 2.07 to 2.54 Å.", "In HSE06 some of the charge is in a band at a charge of 0, so that state is left out.", "These further numbers aren't settled. A state at a charge of 0 isn't counted, since some of the charge is in a band. If it is counted, then by HSE06's own states, at +1 and 0, (+1/0) lies 0.06 eV below the conduction-band bottom. The energy of an electron in a wide orbital depends on the cell. At its one k-point, the perfect crystal's lowest empty level lies 0.41 eV above the conduction-band bottom, and the electron gains up to 0.16 eV by exchange with itself.", "HSE06 often makes so wide a gap too narrow, by a few tenths of an eV or, in the widest, by over 2 eV, so levels may lie further from one edge or both than is given, and one just inside the true gap may be missed.", "The remaining notes are on the crystal's structure and ground state.", "Only estimates put some other structures of this formula higher, so one may still be lower. They rest partly on a stored DFT result in our DFT code's r²SCAN+rVV10, shifted by a fit to the scale of our DFT code's r²SCAN, and partly on structures that a learned potential relaxed, and DFT didn't."], "on_the_method": {"known_error": "This sort of defect wasn't checked systematically, but donors' levels deeper than 0.1 eV were 0.3 eV from measured ones on average, and anion vacancies' 0.5 eV."}}, "run_times": {"this_property": ["Our DFT code, r²SCAN single point (12 atoms, 90 k-points): 7 s on 4 vCPUs (AMD EPYC).", "Our DFT code, HSE06 single point with band energies (12 atoms, 48 k-points, bands at 1 k-point): 16 s on 16 vCPUs (AMD EPYC).", "Our DFT code, r²SCAN single point with band energies (12 atoms, 180 k-points, bands at 4 k-points): 7 s on 4 vCPUs (AMD EPYC).", "Our DFT code, r²SCAN DFPT Γ-point phonons, permittivity and Born charges with their ground state (12 atoms, 90 k-points, further k-points of its own for the field's response): 19 s on 16 vCPUs (AMD EPYC).", "pydefect, finite-size charge corrections, 10 runs: 2 to 4 s each on 4 vCPUs (AMD EPYC), summing to 30 s.", "Its runs, timed or not, include those on the perfect crystal, and the semilocal search for the defect's structures."]}}